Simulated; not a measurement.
{"material": "amorphous SiO₂/largely crystalline HfO₂ with an oxide layer of 75% Sr and 25% La", "family": "dipole layers between amorphous silica and largely crystalline hafnia", "design": {"dopant": "La", "codopant": "Sr", "share": 75}, "added_cations_1e14_per_cm2": {"La": 1.81, "Sr": 5.44}, "method": "Learned potentials made this structure. NEP89 quenched the two films, and PET-MAD relaxed them, and then, with every mass set to 25 u, melted the middle of the stack at 5000 K, held it at 3200 K for 4.5 ps, cooled it to 1400 K in 9 ps and then to 100 K, and relaxed it. r²SCAN at 500 eV (PAW, Γ point, dipole correction) then relaxed it for up to 12 steps, towards 0.12 eV/Å. Atoms tagged 0 stayed where the potentials put them, and those tagged 2 moved as one body. The undoped stacks' and crystalline oxides' values were calculated beforehand in the DFT code, with the same PAW files. A threshold shift is the vacuum step of a blank, which is the same stack with a layer of HfO₂, less this stack's.", "check_against_measurements": "This method missed its check: for six elements, differences between mean shifts were 0.32 V off, where 0.25 was allowed and predicting no change gives 0.44. That supports a large change's direction, and not its size. The other quantities are unchecked. Measured with Sr alone, in other stacks: the most negative of five caps of unknown dose (Kirsch et al., Applied Physics Letters, 2008), whose shifts were 0.25 to 0.6 V in size (Sivasubramani et al., VLSI Symposium 2007).", "limits": "There is no silicon channel, gate metal or fixed charge, and the layer was put at the interface by hand. The potentials have no explicit long-range electrostatics. PET-MAD's energies favour large dipoles more than r²SCAN's do, so it probably exaggerates differences between layers. The slab's free faces can set its gap. The melt's height is fixed by an assumed volume for each oxide, which the added thickness mostly repeats.", "note": "This is one small glass. Its step scatters from glass to glass by 0.6 to 1.2 V, depending on the layer, so only the mean of many is a prediction. A state's shares are as the DFT code divides it among the atoms, and another division would give other shares.", "zero_of_the_shifts": "The blank only adds HfO₂ to HfO₂, which should shift nothing, yet its vacuum step lies 0.26 ± 0.05 V from that of the stack with no layer, for an unknown cause. So the zero of these shifts is unsure by about that much, and those from the blank were mostly more negative than the measured ones.", "threshold_shift_of_all_cells_V": {"mean": -1.017, "standard_error": 0.077, "cells": 128, "mean_from_the_stack_with_no_layer": -0.752}, "r2SCAN": {"vacuum_step_hafnia_less_silica_eV": -0.158, "slab_gap_eV": 4.063, "highest_filled_state_shares": {"O": 0.95, "Si": 0.01, "Hf": 0.03, "La": 0.0, "Sr": 0.01}, "lowest_empty_state_shares": {"O": 0.64, "Si": 0.12, "Hf": 0.1, "La": 0.06, "Sr": 0.08}, "threshold_shift_V": -1.748, "largest_force_left_eV_per_angstrom": 0.043, "dopants": {"La": {"effective_coordination_number": 5.52, "oxygen_bond_angstrom": 2.447, "share_of_its_oxygens_on_Si": 0.45, "share_of_its_oxygens_on_Hf": 0.64}, "Sr": {"effective_coordination_number": 5.3, "oxygen_bond_angstrom": 2.562, "share_of_its_oxygens_on_Si": 0.64, "share_of_its_oxygens_on_Hf": 0.52}}, "Si_O_Si_bridges": 41, "oxygens_on_one_Si": 14, "O_O_bonds": 0}, "structure_from_the_learned_potentials": {"cell_angstrom": [10.5, 10.5, 29.0], "elements": "O O O O O Si O Si O O O O Si O Si O Si O Si O O O O Si O Si Si Si O Si O O O Si O Si Si O Si Si O O Si O O Si O Si O O O O O O O Si Si O O O O Si O O O O O O Si O O Si O Hf O O O O Hf Hf O O Hf O O Hf O O Hf O Hf O O O O O Hf O Hf O O O O O O O Hf O O O Hf Hf Hf O O Hf O Hf Hf O O O Hf Hf Hf O O O O O O Hf Hf Hf O O Hf O O O O O O Hf La O O O O O O Sr Sr Sr Sr O Sr O La O Sr", "tags": "00010111010101100110000000010110111000000010110111001100010111111011110112222121121122112121222212112222122121122112121222111122211211121111121211111111111111111", "positions_angstrom": [[1.98, 3.914, 7.783], [7.871, 2.614, 7.9], [5.545, 5.747, 6.405], [5.127, 8.121, 10.211], [4.013, 0.08, 5.824], [2.553, 2.098, 11.229], [3.689, 7.846, 12.362], [1.857, 4.978, 11.068], [9.98, 6.447, 5.023], [9.295, 2.28, 16.182], [4.756, 4.007, 8.172], [7.317, 0.333, 12.175], [0.583, 4.335, 8.512], [7.161, 9.678, 9.678], [4.161, 8.912, 11.236], [0.914, 9.46, 8.762], [7.845, 2.907, 6.286], [2.758, 1.317, 12.594], [2.097, 10.428, 9.346], [8.814, 4.104, 5.764], [8.344, 1.584, 5.45], [6.611, 7.559, 8.082], [1.002, 4.284, 5.369], [5.262, 9.753, 6.441], [1.362, 9.98, 6.248], [8.335, 0.04, 5.972], [10.143, 5.045, 5.863], [10.291, 2.617, 14.975], [5.351, 8.254, 5.817], [8.475, 4.363, 13.677], [0.158, 2.291, 18.336], [2.798, 0.661, 8.076], [5.756, 4.272, 10.523], [6.08, 10.268, 13.122], [3.802, 2.534, 10.271], [9.176, 7.733, 5.661], [5.084, 4.227, 6.603], [10.095, 8.07, 6.958], [2.203, 3.553, 6.195], [0.196, 9.522, 7.313], [6.27, 3.27, 6.035], [4.989, 9.603, 8.028], [8.114, 10.405, 10.808], [9.394, 0.018, 7.228], [8.651, 1.31, 10.122], [4.386, 3.978, 9.757], [2.123, 1.965, 5.89], [2.883, 7.902, 13.793], [9.35, 9.466, 11.214], [7.703, 4.805, 15.021], [6.756, 10.362, 6.312], [8.835, 9.25, 5.044], [1.276, 8.214, 13.662], [4.901, 10.118, 11.971], [10.26, 2.956, 8.685], [2.582, 0.539, 6.477], [6.294, 7.138, 6.534], [2.917, 9.462, 10.347], [7.734, 7.048, 5.853], [7.261, 4.157, 12.579], [8.346, 3.96, 10.133], [7.212, 4.716, 11.034], [7.44, 6.282, 11.171], [1.392, 5.983, 12.194], [1.551, 1.102, 10.336], [10.331, 5.324, 7.466], [3.304, 5.088, 10.302], [1.683, 3.435, 11.537], [8.755, 2.656, 9.249], [9.216, 2.906, 13.731], [3.7, 4.014, 5.786], [6.01, 8.756, 9.018], [9.078, 4.722, 19.266], [1.839, 7.426, 22.45], [5.336, 0.743, 23.977], [0.088, 1.056, 22.151], [5.336, 3.55, 23.915], [1.854, 6.102, 16.671], [8.84, 2.176, 22.444], [7.252, 3.563, 19.716], [1.91, 2.312, 20.324], [1.836, 0.743, 23.972], [3.488, 3.529, 19.686], [3.532, 7.887, 18.278], [5.34, 8.803, 23.923], [5.34, 7.427, 22.454], [0.293, 7.584, 18.294], [3.415, 8.966, 14.864], [3.59, 10.092, 23.549], [1.948, 10.117, 19.751], [0.09, 10.094, 23.547], [6.566, 5.141, 18.664], [3.588, 1.058, 22.157], [8.839, 5.991, 23.974], [5.334, 5.99, 23.977], [7.093, 8.835, 21.972], [1.767, 1.112, 18.408], [0.088, 6.31, 22.155], [10.499, 3.55, 19.867], [7.359, 2.396, 18.165], [1.837, 5.99, 23.97], [3.588, 6.31, 22.154], [1.835, 3.55, 23.91], [7.088, 6.311, 22.162], [4.205, 3.588, 15.421], [3.582, 3.58, 21.96], [0.086, 4.839, 23.539], [0.102, 10.198, 17.912], [0.088, 8.83, 21.969], [3.798, 5.212, 18.318], [1.986, 6.472, 18.687], [3.585, 4.84, 23.541], [5.337, 2.176, 22.448], [5.203, 6.531, 16.295], [1.873, 7.651, 20.363], [7.09, 10.093, 23.553], [5.307, 7.515, 20.302], [1.837, 2.175, 22.441], [7.102, 9.017, 19.833], [1.842, 8.801, 23.918], [8.837, 3.552, 23.913], [0.084, 3.581, 21.956], [0.692, 5.936, 14.324], [5.396, 6.639, 18.411], [10.436, 8.972, 19.734], [8.856, 2.387, 20.401], [7.087, 3.584, 21.962], [7.089, 1.061, 22.163], [8.84, 8.802, 23.926], [9.5, 5.53, 13.18], [5.344, 10.039, 19.588], [7.087, 4.841, 23.546], [3.646, 5.326, 16.104], [3.665, 9.067, 19.927], [8.835, 7.794, 20.321], [8.843, 0.744, 23.974], [8.837, 1.038, 17.825], [1.657, 4.805, 19.692], [3.26, 2.437, 18.1], [2.519, 0.227, 16.758], [10.141, 7.061, 15.48], [3.597, 8.834, 21.967], [5.325, 2.883, 20.247], [8.84, 7.429, 22.455], [3.223, 1.507, 14.92], [0.752, 1.353, 14.637], [7.621, 0.132, 16.663], [5.568, 0.787, 14.297], [2.988, 6.33, 14.357], [6.421, 8.837, 13.794], [0.749, 5.221, 9.85], [6.792, 2.522, 15.75], [6.234, 6.519, 13.56], [5.702, 9.294, 16.143], [9.707, 7.022, 11.115], [6.89, 7.98, 18.095], [8.715, 6.174, 17.375], [8.666, 10.214, 19.519], [1.124, 8.823, 16.28], [0.667, 4.026, 15.03], [0.537, 0.031, 12.612]]}, "structure_after_r2SCAN": {"cell_angstrom": [10.5, 10.5, 29.0], "elements": "O O O O O Si O Si O O O O Si O Si O Si O Si O O O O Si O Si Si Si O Si O O O Si O Si Si O Si Si O O Si O O Si O Si O O O O O O O Si Si O O O O Si O O O O O O Si O O Si O Hf O O O O Hf Hf O O Hf O O Hf O O Hf O Hf O O O O O Hf O Hf O O O O O O O Hf O O O Hf Hf Hf O O Hf O Hf Hf O O O Hf Hf Hf O O O O O O Hf Hf Hf O O Hf O O O O O O Hf La O O O O O O Sr Sr Sr Sr O Sr O La O Sr", "tags": "00010111010101100110000000010110111000000010110111001100010111111011110112222121121122112121222212112222122121122112121222111122211211121111121211111111111111111", "positions_angstrom": [[1.98, 3.914, 7.783], [7.871, 2.614, 7.9], [5.545, 5.747, 6.405], [5.147, 8.125, 10.168], [4.013, 0.08, 5.824], [2.593, 2.114, 11.184], [3.803, 7.87, 12.302], [1.908, 4.997, 11.036], [9.98, 6.447, 5.023], [9.398, 2.32, 15.997], [4.756, 4.007, 8.172], [7.388, 0.357, 12.132], [0.583, 4.335, 8.512], [7.197, 9.69, 9.64], [4.216, 8.95, 11.187], [0.914, 9.46, 8.762], [7.845, 2.907, 6.286], [2.835, 1.297, 12.514], [2.096, 10.434, 9.341], [8.814, 4.104, 5.764], [8.344, 1.584, 5.45], [6.611, 7.559, 8.082], [1.002, 4.284, 5.369], [5.262, 9.753, 6.441], [1.362, 9.98, 6.248], [8.335, 0.04, 5.972], [10.143, 5.045, 5.863], [10.405, 2.645, 14.804], [5.351, 8.254, 5.817], [8.599, 4.445, 13.599], [0.324, 2.438, 18.091], [2.798, 0.661, 8.076], [5.789, 4.309, 10.522], [6.133, 10.303, 13.05], [3.851, 2.545, 10.242], [9.176, 7.733, 5.661], [5.084, 4.227, 6.603], [10.095, 8.07, 6.958], [2.203, 3.553, 6.195], [0.196, 9.522, 7.313], [6.27, 3.27, 6.035], [4.989, 9.603, 8.028], [8.163, 10.41, 10.768], [9.394, 0.018, 7.228], [8.686, 1.309, 10.084], [4.427, 3.997, 9.756], [2.123, 1.965, 5.89], [3.018, 7.903, 13.726], [9.404, 9.471, 11.152], [7.877, 4.875, 14.971], [6.756, 10.362, 6.312], [8.835, 9.25, 5.044], [1.416, 8.222, 13.589], [4.976, 10.168, 11.873], [10.26, 2.956, 8.685], [2.582, 0.539, 6.477], [6.294, 7.138, 6.534], [2.926, 9.48, 10.344], [7.734, 7.048, 5.853], [7.326, 4.26, 12.56], [8.363, 3.97, 10.116], [7.251, 4.773, 11.003], [7.502, 6.336, 11.083], [1.494, 6.03, 12.145], [1.563, 1.133, 10.302], [10.331, 5.324, 7.466], [3.34, 5.111, 10.256], [1.747, 3.456, 11.519], [8.761, 2.666, 9.245], [9.33, 2.981, 13.572], [3.7, 4.014, 5.786], [6.038, 8.771, 9.003], [9.232, 4.835, 19.06], [2.006, 7.552, 22.219], [5.504, 0.869, 23.746], [0.256, 1.183, 21.92], [5.503, 3.676, 23.684], [1.955, 6.122, 16.454], [9.007, 2.302, 22.214], [7.405, 3.679, 19.516], [2.081, 2.413, 20.084], [2.004, 0.87, 23.742], [3.644, 3.636, 19.455], [3.677, 7.979, 18.038], [5.507, 8.929, 23.693], [5.507, 7.553, 22.223], [0.454, 7.708, 18.087], [3.536, 8.947, 14.812], [3.757, 10.218, 23.318], [2.121, 10.228, 19.545], [0.258, 10.22, 23.316], [6.711, 5.26, 18.5], [3.755, 1.184, 21.926], [9.006, 6.117, 23.744], [5.501, 6.116, 23.746], [7.26, 8.961, 21.741], [1.908, 1.237, 18.218], [0.256, 6.436, 21.924], [10.655, 3.674, 19.637], [7.48, 2.539, 17.955], [2.004, 6.116, 23.74], [3.755, 6.436, 21.924], [2.002, 3.676, 23.679], [7.255, 6.437, 21.931], [4.425, 3.69, 15.201], [3.749, 3.706, 21.729], [0.253, 4.965, 23.309], [0.252, 10.344, 17.751], [0.255, 8.956, 21.738], [3.953, 5.326, 18.135], [2.124, 6.575, 18.469], [3.752, 4.966, 23.31], [5.504, 2.302, 22.217], [5.352, 6.576, 16.1], [2.049, 7.749, 20.135], [7.257, 10.219, 23.322], [5.466, 7.634, 20.078], [2.005, 2.301, 22.21], [7.257, 9.115, 19.607], [2.009, 8.927, 23.688], [9.004, 3.678, 23.683], [0.251, 3.707, 21.726], [0.835, 5.988, 14.277], [5.552, 6.744, 18.206], [10.587, 9.087, 19.53], [9.024, 2.482, 20.152], [7.254, 3.71, 21.731], [7.256, 1.187, 21.933], [9.007, 8.928, 23.696], [9.629, 5.593, 13.108], [5.494, 10.129, 19.287], [7.254, 4.967, 23.315], [3.801, 5.359, 15.967], [3.822, 9.166, 19.694], [8.993, 7.898, 20.087], [9.01, 0.87, 23.744], [8.957, 1.167, 17.686], [1.818, 4.914, 19.484], [3.37, 2.61, 17.824], [2.699, 0.327, 16.596], [10.241, 7.15, 15.341], [3.764, 8.96, 21.736], [5.475, 2.976, 20.02], [9.007, 7.556, 22.224], [3.312, 1.67, 14.805], [0.828, 1.348, 14.484], [7.73, 0.224, 16.568], [5.614, 0.838, 14.202], [3.161, 6.324, 14.216], [6.468, 8.883, 13.73], [0.772, 5.218, 9.842], [6.921, 2.578, 15.57], [6.264, 6.55, 13.579], [5.75, 9.428, 16.087], [9.77, 7.047, 11.084], [7.048, 8.065, 17.874], [8.83, 6.285, 17.183], [8.816, 10.316, 19.349], [1.261, 8.954, 16.109], [0.831, 4.014, 14.884], [0.643, -0.03, 12.532]]}, "run_times": ["melt and quench of 2 cells with the learned potential PET-MAD, 64 runs (161 atoms): 2,054 to 5,359 s each on 4 vCPUs (AMD EPYC, Intel Xeon).", "r²SCAN relaxation, 128 runs (161 atoms): 134 to 1,491 s each on 16 vCPUs (AMD EPYC, Intel Xeon).", "HSE06 single point, 4 runs (161 atoms): 350 to 534 s each on 16 vCPUs (AMD EPYC)."]}